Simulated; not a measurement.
{"formula": "KMnF3", "space_group": "Imma", "property": "band gap", "method": {"name": "HSE06, without phonons or spin–orbit coupling", "program": "dft"}, "notes": ["Excitations within a partly filled d shell can absorb light far below this gap.", "Coordinates of k are in the reciprocal axes of the conventional cell.", "The remaining notes are on the crystal's structure and ground state.", "r²SCAN+U can choose the wrong magnetic order, or give one to a crystal that really has none."], "values": {"band_gap_eV": 5.22, "gap_type": "indirect", "valence_top_at": "zone-boundary point k = (0.5, 0.5, 0)", "conduction_bottom_at": "Γ", "least_direct_gap_eV": 5.31, "least_direct_gap_at": "Γ", "sizes_of_the_largest_moments_within_atomic_spheres_μB": {"Mn": 4.25}}, "measured": ["Measured on KMnF3 (Pnma): ordered moment 4.8 μB (for Mn, 10 K, neutron powder diffraction).", "Measured on KMnF3 (Pnma): ordered moment 4.8 μB (for Mn, give or take 0.2, at 10 K, by neutron diffraction, on a powder)."], "structure": {"cell": {"a": 5.907, "b": 8.34, "c": 5.954}, "sites": [["K", "4e", 0, 0.25, 0.4973], ["Mn", "4a", 0, 0, 0], ["F", "4e", 0, 0.25, 0.9506], ["F", "8g", 0.25, 0.0259, 0.25]], "relaxed_in": "r²SCAN+U (U = 1.7 eV on Mn)", "starting_structure": "a calculated one from the Materials Project"}, "ground_state": {"method": "r²SCAN+U", "program": "dft", "energy_above_hull_meV_per_atom": 0, "band_gap_eV": 4.17, "magnetic_order": "antiferromagnetic"}, "notes_on_the_results": {"on_the_method": {"known_error": "We have no test on such salts of divalent manganese, and in our tests on ten ionic halides without moments, to which it gave 4 to 6 eV, HSE06 was 1.1 to 2.6 eV narrower than the measured band gap."}}, "run_times": {"this_property": ["HSE06 single point with band energies (10 atoms, 48 k-points, bands at 3 k-points, spin-polarised): 17 s on 16 vCPUs (AMD EPYC)."]}}